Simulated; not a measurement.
{"formula": "Ti4CuAlC2", "space_group": "P-6m2", "property": "orbital make-up of the electronic states", "method": {"name": "r²SCAN, with Löwdin's projections of the states", "program": "our DFT code", "known_error": "In our tests on 61 crystals, our DFT code and VASP agreed within 0.05 eV on a centre and 1 point on a share nine times in ten, but another choice of orbitals often changes a share by 10 to 60% of itself, and typically moves a centre by 0.1 eV, or by 0.3 for an early metal's d and 0.7 for a metal's p."}, "notes": ["Our DFT code projects the states on free atoms' orbitals, made orthogonal by Löwdin's method, and our own script averages over energy, so counts and shares are approximate.", "A shell's centre is the mean energy of the middle 80% of its filled states, over all its element's atoms, and its marks are the means around their 10% and 90% points. Its count includes its share of the bonds, so a formally empty shell has one too.", "Energies are from the Fermi level, and states are counted down to −12 eV, or −17 for Ti 3d, Al 3p and C 2p. A shell may have gaps between its marks, so its centre is a mean and needn't be a level. Weight in a distant band can pull a mark far out, and the centre too.", "Densities of states are of both spins, and are converged to about 5%, except beside narrow peaks and in dips. Those at the Fermi level are averaged over about 0.1 eV, so beside a steep edge they take in its tail.", "The rest of the states lies in shells that aren't named, such as most elements' outer s, or in no orbital, as between the atoms. Most metals' empty p shells aren't projected on, so their neighbours' counts and shares take in part of that weight."], "caution": "The crystal's structure or ground state is in some doubt; see the notes after the results.", "structure": {"cell": {"a": 3.032, "c": 13.452}, "sites": [["Ti", "2g", 0, 0, 0.3302], ["Ti", "2h", "1/3", "2/3", 0.1565], ["Cu", "1a", 0, 0, 0], ["Al", "1d", "1/3", "2/3", 0.5], ["C", "2i", "2/3", "1/3", 0.2442]], "relaxed_in": "r²SCAN", "starting_structure": "a calculated one from the Open Quantum Materials Database"}, "values": {"filled_shells": {"Ti 3d": {"electrons_per_atom": 2.8, "centre_eV": -2.26, "lower_mark_eV": -6.2, "upper_mark_eV": -0.4}, "Cu 3d": {"electrons_per_atom": 9.7, "centre_eV": -3.08, "lower_mark_eV": -3.7, "upper_mark_eV": -2.4}, "Al 3p": {"electrons_per_atom": 2.4, "centre_eV": -2.55, "lower_mark_eV": -6.3, "upper_mark_eV": -0.8}, "C 2p": {"electrons_per_atom": 3.4, "centre_eV": -3.46, "lower_mark_eV": -5.0, "upper_mark_eV": -2.3}}, "states_at_the_fermi_level_per_eV_per_atom": 0.52, "mean_states_per_eV_per_atom_in_ranges_from_the_fermi_level": {"−1.5 to 0 eV": 0.61, "−0.3 to 0 eV": 0.57, "0 to 0.3 eV": 0.63, "0 to 1.5 eV": 0.56}, "shares_at_the_fermi_level_percent": {"Ti 3d": 73, "Al 3p": 4, "Cu 3d": 3, "C 2p": 3, "the rest": 16}, "states_at_the_fermi_level_per_eV_per_atom_of_its_element": {"Ti 3d": 0.77, "Cu 3d": 0.14, "Al 3p": 0.16, "C 2p": 0.063}}, "ground_state": {"method": "r²SCAN", "program": "our DFT code", "energy_above_hull_meV_per_atom": 95, "magnetic_order": "ferromagnetic", "kind_of_order_is_decided_in_this_method": false}, "notes_on_the_results": {"notes": ["Within 1.5 eV of the Fermi level the density of states, per eV and atom and averaged over about 0.1 eV, is highest (0.84) at −0.95 eV. It stays above half of that from −1.58 to +0.58 eV, which reaches beyond those 1.5 eV. Within 1.5 eV of the Fermi level it is lowest (0.34) at +0.70 eV.", "The remaining notes are on the crystal's structure and ground state.", "The magnetic order is undecided, since a rougher run with opposed spins, which are slight within the atomic spheres, ended near or below parallel spins and wasn't followed up. DFT often gives a metal weak moments that the real one lacks, so this one's may not be real."]}, "run_times": {"this_property": ["Our DFT code, r²SCAN single point with density of states (8 atoms, 507 k-points, 3,125-point k-mesh for the density of states, spin-polarised): 18 s on 16 vCPUs (AMD EPYC)."]}}